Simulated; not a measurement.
{"series": "Core levels of the products of the adsorption of chlorinating gases on bare Al(111)", "what_changes": "the gas", "about": "These values are gathered from the members' own records, and the series may have further members that aren't given here. A pair of members is compared in the methods that have both. The methods disagree on it if two put it in opposite orders, each by more than any stated margin, and it's otherwise too close to tell if one is within that margin. Signs are counted likewise. A percentage is null where the mean size is within the margin. Agreement between methods doesn't show that they're right.", "quantities": [{"quantity": "Cl 2p3/2 binding energy from the Fermi level, in eV", "methods_and_checks": ["Plane-wave PAW DFT in VASP 6.6.1, as the difference of total energies with and without a core hole, corrected on a surface for the hole's periodic images. Each functional takes the same structure, which r²SCAN+rVV10 in our DFT code relaxed, mostly from a learned potential's proposal. Each element's binding energies are tied to one measured line, so the functionals' agreement on their size shows little, and it's their changes between members that test them. The runs have a frozen core, and on our test molecules r²SCAN's 2p shifts of Al, Si, P and S were on average 6 to 7% larger than all-electron PySCF's, by up to 0.6 eV, and some metals' were off by as large a share or more. A small shift whose initial- and final-state parts nearly cancel can be off by a larger one. A member with unlike atoms of an element gives the sort that its note names. Unless the quantity names an element, that atom can be of another element from one member to the next, as the one that binds comes first. Outside metals each face has its own zero, its vacuum level, so a change of binding energy between faces includes that of their potentials, and spectra wouldn't show it as it stands. Members can differ in their site and coverage, and their own records have the known errors."], "members": [{"member": "HCl", "note": "2p3/2 of Cl, bonded to Al of the surface; its sort is unchecked against measurements", "r²SCAN": 198.08, "RPBE": 198.12, "PBEsol": 198.17}, {"member": "Cl2", "note": "2p3/2 of Cl, bonded to Al of the surface; its sort is unchecked against measurements", "r²SCAN": 198.04, "RPBE": 198.09, "PBEsol": 198.14}], "agreement": {"margin": 0.1, "all methods": {"on_each_member's_sign": {"agree": 2, "disagree": 0}, "on_each_pair's_order": {"agree": 0, "disagree": 0, "too_close_to_tell": 1}}, "RPBE against r²SCAN": {"on_each_member's_sign": {"agree": 2, "disagree": 0}, "on_each_pair's_order": {"agree": 0, "disagree": 0, "too_close_to_tell": 1}, "mean_difference": 0.045, "mean_absolute_difference_as_percent_of_the_mean_size": 0.0, "mean_absolute_difference_in_changes_between_members_as_percent_of_their_mean_size": null}, "PBEsol against r²SCAN": {"on_each_member's_sign": {"agree": 2, "disagree": 0}, "on_each_pair's_order": {"agree": 0, "disagree": 0, "too_close_to_tell": 1}, "mean_difference": 0.095, "mean_absolute_difference_as_percent_of_the_mean_size": 0.0, "mean_absolute_difference_in_changes_between_members_as_percent_of_their_mean_size": null}}}, {"quantity": "shift of the named atom's line from the free molecule's, in eV", "methods_and_checks": ["Plane-wave PAW DFT in VASP 6.6.1, as the difference of total energies with and without a core hole, corrected on a surface for the hole's periodic images. Each functional takes the same structure, which r²SCAN+rVV10 in our DFT code relaxed, mostly from a learned potential's proposal. Each element's binding energies are tied to one measured line, so the functionals' agreement on their size shows little, and it's their changes between members that test them. The runs have a frozen core, and on our test molecules r²SCAN's 2p shifts of Al, Si, P and S were on average 6 to 7% larger than all-electron PySCF's, by up to 0.6 eV, and some metals' were off by as large a share or more. A small shift whose initial- and final-state parts nearly cancel can be off by a larger one. A member with unlike atoms of an element gives the sort that its note names. Unless the quantity names an element, that atom can be of another element from one member to the next, as the one that binds comes first. Outside metals each face has its own zero, its vacuum level, so a change of binding energy between faces includes that of their potentials, and spectra wouldn't show it as it stands. Members can differ in their site and coverage, and their own records have the known errors."], "members": [{"member": "HCl", "note": "2p3/2 of Cl, bonded to Al of the surface; counted from free HCl's Cl bonded to H; its sort is unchecked against measurements", "r²SCAN": -5.25, "RPBE": -5.3, "PBEsol": -5.12}, {"member": "Cl2", "note": "2p3/2 of Cl, bonded to Al of the surface; counted from free Cl2's Cl bonded to Cl; its sort is unchecked against measurements", "r²SCAN": -5.81, "RPBE": -5.78, "PBEsol": -5.67}], "agreement": {"margin": 0.1, "all methods": {"on_each_member's_sign": {"agree": 2, "disagree": 0}, "on_each_pair's_order": {"agree": 1, "disagree": 0}}, "RPBE against r²SCAN": {"on_each_member's_sign": {"agree": 2, "disagree": 0}, "on_each_pair's_order": {"agree": 1, "disagree": 0}, "mean_difference": -0.01, "mean_absolute_difference_as_percent_of_the_mean_size": 0.7, "mean_absolute_difference_in_changes_between_members_as_percent_of_their_mean_size": 14.3}, "PBEsol against r²SCAN": {"on_each_member's_sign": {"agree": 2, "disagree": 0}, "on_each_pair's_order": {"agree": 1, "disagree": 0}, "mean_difference": 0.135, "mean_absolute_difference_as_percent_of_the_mean_size": 2.4, "mean_absolute_difference_in_changes_between_members_as_percent_of_their_mean_size": 1.8}}}, {"quantity": "shift from the substrate's own line, of a surface atom that the species has changed, in eV", "methods_and_checks": ["Plane-wave PAW DFT in VASP 6.6.1, as the difference of total energies with and without a core hole, corrected on a surface for the hole's periodic images. Each functional takes the same structure, which r²SCAN+rVV10 in our DFT code relaxed, mostly from a learned potential's proposal. Each element's binding energies are tied to one measured line, so the functionals' agreement on their size shows little, and it's their changes between members that test them. The runs have a frozen core, and on our test molecules r²SCAN's 2p shifts of Al, Si, P and S were on average 6 to 7% larger than all-electron PySCF's, by up to 0.6 eV, and some metals' were off by as large a share or more. A small shift whose initial- and final-state parts nearly cancel can be off by a larger one. A member with unlike atoms of an element gives the sort that its note names. Unless the quantity names an element, that atom can be of another element from one member to the next, as the one that binds comes first. Outside metals each face has its own zero, its vacuum level, so a change of binding energy between faces includes that of their potentials, and spectra wouldn't show it as it stands. Members can differ in their site and coverage, and their own records have the known errors."], "members": [{"member": "HCl", "note": "2p3/2 of surface Al bonded to 6 Al, and to Cl of the species; its sort is unchecked against measurements", "r²SCAN": 0.35, "RPBE": 0.36, "PBEsol": 0.36}, {"member": "Cl2", "note": "2p3/2 of surface Al bonded to 6 Al, and to Cl of the species; its sort is unchecked against measurements", "r²SCAN": 0.36, "RPBE": 0.38, "PBEsol": 0.38}], "agreement": {"margin": 0.1, "all methods": {"on_each_member's_sign": {"agree": 2, "disagree": 0}, "on_each_pair's_order": {"agree": 0, "disagree": 0, "too_close_to_tell": 1}}, "RPBE against r²SCAN": {"on_each_member's_sign": {"agree": 2, "disagree": 0}, "on_each_pair's_order": {"agree": 0, "disagree": 0, "too_close_to_tell": 1}, "mean_difference": 0.015, "mean_absolute_difference_as_percent_of_the_mean_size": 4.2, "mean_absolute_difference_in_changes_between_members_as_percent_of_their_mean_size": null}, "PBEsol against r²SCAN": {"on_each_member's_sign": {"agree": 2, "disagree": 0}, "on_each_pair's_order": {"agree": 0, "disagree": 0, "too_close_to_tell": 1}, "mean_difference": 0.015, "mean_absolute_difference_as_percent_of_the_mean_size": 4.2, "mean_absolute_difference_in_changes_between_members_as_percent_of_their_mean_size": null}}}]}